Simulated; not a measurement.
{"formula": "CoSO4", "space_group": "F-43m", "property": "band gap", "method": {"name": "HSE06, without phonons or spin–orbit coupling", "program": "dft", "known_error": "In our tests on 44 magnetic insulators of 3d metals, HSE06 missed the measured gap, mostly an edge of absorption, by 0.7 eV on average, and was usually too wide."}, "notes": ["Whether the gap is direct is judged in the zone of the magnetic cell, which is twice as large as the crystal's primitive cell and folds its bands.", "Excitations within a partly filled d shell can absorb light far below this gap.", "The remaining notes are on the crystal's structure and ground state.", "r²SCAN+U can choose the wrong magnetic order, or give one to a crystal that really has none."], "structure": {"cell": {"a": 7.859}, "sites": [["Co", "4a", 0, 0, 0], ["S", "4c", 0.25, 0.25, 0.25], ["O", "16e", 0.1424, 0.1424, 0.1424]], "relaxed_in": "r²SCAN+U (U = 2.3 eV on Co)", "starting_structure": "a calculated one from the Open Quantum Materials Database"}, "values": {"band_gap_eV": 4.79, "gap_type": "indirect", "least_direct_gap_eV": 4.92, "sizes_of_the_largest_moments_within_atomic_spheres_μB": {"Co": 2.57}}, "measured": ["Measured on CoSO4 (Pnma): ordered moment 3.22 μB (for Co, 4.2 K, neutron diffraction).", "Measured on CoSO4 (β, Pnma): ordered moment 3.84 μB (for Co, 4.2 K, neutron diffraction)."], "ground_state": {"method": "r²SCAN+U", "program": "dft", "energy_above_hull_meV_per_atom": 131, "band_gap_eV": 3.6, "magnetic_order": "antiferromagnetic"}, "notes_on_the_results": {"notes": ["The remaining notes are on the crystal's structure and ground state.", "The crystal lies 131 meV per atom above another structure of this formula, one from the Materials Project in space group Cmcm."]}, "run_times": {"this_property": ["HSE06 single point with band energies (12 atoms, 32 k-points, bands at 2 k-points, spin-polarised): 40 s on 16 vCPUs (Intel Xeon)."]}}